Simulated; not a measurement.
{"formula": "Bi4MnTe7", "space_group": "C2/m", "property": "altermagnetism and spin splitting", "method": {"name": "r²SCAN+rVV10", "program": "dft", "known_error": "Its classing of a given order agreed with a second analysis for all 137 antiferromagnets in our tests, so it is as sure as the calculated order and structure."}, "notes": ["These values belong to the calculated collinear order, which may well not be the real one, and another order would have others.", "The values leave out spin–orbit coupling.", "The remaining notes are on the crystal's structure and ground state.", "A non-collinear magnetic order, of which none was calculated, may be lower.", "The ground state's band edges weren't searched for again with spin–orbit coupling, so its gap with that may be too wide. The ground state's two gaps alone don't show whether spin–orbit coupling has inverted the bands.", "Without spin–orbit coupling, the gap in r²SCAN+rVV10 of a compound of Pb, Bi or Po can be far wider than the real one, as it is in PbTe and Bi₂Te₃.", "With spin–orbit coupling a gap in r²SCAN+rVV10 is usually too narrow, unless the bands are inverted, so it needn't be nearer the real one than the gap without.", "r²SCAN+rVV10 can choose the wrong magnetic order, or give one to a crystal that really has none."], "values": {"is_altermagnet": false, "largest_spin_moment_within_a_sphere_μB": 4.4}, "structure": {"cell": {"a": 14.332, "b": 4.37, "c": 13.321, "beta": 105.26}, "sites": [["Bi", "4i", 0.1246, 0, 0.4314], ["Bi", "4i", 0.323, 0, 0.1575], ["Mn", "2a", 0, 0, 0], ["Te", "2d", 0, 0.5, 0.5], ["Te", "4i", 0.0244, 0, 0.7993], ["Te", "4i", 0.26, 0, 0.6491], ["Te", "4i", 0.3515, 0, 0.9464]], "relaxed_in": "r²SCAN+rVV10", "starting_structure": "a guess, made by putting other elements into another crystal's structure, and relaxing or resizing it with learned potentials"}, "ground_state": {"method": "r²SCAN+rVV10", "program": "dft", "energy_above_hull_meV_per_atom": 40, "magnetic_order": "antiferromagnetic"}, "notes_on_the_results": {"notes": ["In the calculated order, spins are parallel out to 4.37 Å, and opposed in all of the Mn–Mn pairs at 7.49 Å and in none at 8.74 Å. The real crystal's pattern can be another.", "It isn't an altermagnet, since a translation takes one spin's atoms to the other's, which makes the two spins' bands the same at every k-point. None of the orders that were searched is one."]}}